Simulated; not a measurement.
{"formula": "Ca2AcBiO6", "space_group": "R3", "property": "refractive index and optical absorption", "method": {"name": "r²SCAN by independent particles, moved to HSE06's gap, without excitons, local fields, phonons or spin–orbit coupling", "program": "dft", "known_error": "In our tests on 54 crystals with direct gaps over 1.2 eV, it missed the refractive index measured below the gap by 3% on average, while Abbe numbers were about a quarter too high, and absorption near the edge was often only half the measured."}, "notes": ["If p, d or f levels of Bi form a band edge, spin–orbit coupling mixes them, which can brighten a weak or forbidden transition, though not one that parity forbids.", "The onsets share the error of HSE06's gap. In our tests on 150 semiconductors to which it gave 1 to 4 eV, HSE06 missed the measured gap by 0.3 eV on average, and was up to about 1 eV too narrow in ionic ones.", "Coordinates of k are in the reciprocal axes of the conventional cell.", "The remaining notes are on the crystal's structure and ground state.", "The gap in r²SCAN is typically 20 to 30% too narrow, by our tests."], "caution": "Some of these results are doubtful; see the notes after them.", "structure": {"cell": {"a": 5.919, "c": 15.51}, "sites": [["Ca", "3a", 0, 0, 0], ["Ca", "3a", 0, 0, 0.4924], ["Bi", "3a", 0, 0, 0.7031], ["Ac", "3a", 0, 0, 0.2196], ["O", "9b", 0.0137, 0.7346, 0.6115], ["O", "9b", 0.0348, 0.3308, 0.7686]], "relaxed_in": "r²SCAN", "starting_structure": "a calculated one from the Alexandria database"}, "values": {"refractive_index_at_long_wavelengths": 1.99, "electronic_permittivity": 3.95, "refractive_index_at_589_nm": 2.05, "refractive_index_at_589_nm_by_polarisation": {"across c": 2.07, "along c": 2.03}, "birefringence_at_long_wavelengths": 0.038, "birefringence_at_589_nm": 0.043, "abbe_number": 19, "onset_of_direct_absorption_at_1_per_μm_eV": 3.79, "onset_above_band_gap_eV": 0.49, "onset_of_direct_absorption_at_10_per_μm_eV": 3.86, "direct_absorption_at_589_nm_per_μm": 0, "efficiency_of_an_ideal_solar_cell_0.5_μm_thick_by_direct_absorption_percent": 0.2}, "ground_state": {"method": "r²SCAN", "program": "dft", "energy_above_hull_meV_per_atom": 46, "magnetic_order": "none"}, "notes_on_the_results": {"notes": ["Every transition is moved up by 1.06 eV, which makes the least direct gap 3.79 eV, as in HSE06. The band gap in HSE06 is 3.30 eV, and without phonons nothing is absorbed between the two.", "The transition across r²SCAN's least direct gap, at the zone-boundary point k = (0, 0.5, 1), is weak: its Kane energy 2|p|²/m is 0.24 eV, as a mean over polarisations (0.29 across c and 0.14 along c). The first transition at that point whose mean Kane energy is 1 eV or more lies 2.94 eV higher. But absorption is strong just above that gap, so the transition across the least direct gap doesn't describe the edge.", "Up to 11 eV, the mean ε₂, smoothed by 0.1 eV, has peaks of 3.5 at 4.2 eV, 5.3 at 7.2 eV, 5.0 at 8.6 eV and 4.1 at 10.3 eV.", "Spin–orbit coupling, which is left out, narrows the least direct gap by 0.08 eV, and may move the onsets by as much."]}, "run_times": {"this_property": ["HSE06 single point with band energies (10 atoms, 4×4×4 k-mesh, bands at 3 k-points): 20 s on 16 vCPUs (AMD EPYC).", "r²SCAN single point with independent-particle optics, 2 runs (10 atoms, 5×5×5 k-mesh): 31 s (1 k-point for the optics, 39 empty bands) and 9.3 min (55 empty bands, k·p interpolation between the k-points) on 4 vCPUs (Intel Xeon).", "Together these used 45 vCPU-minutes."]}}